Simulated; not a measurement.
{"formula": "Ni8Ge2Si", "space_group": "C2/m", "property": "electric field gradients and quadrupole couplings", "method": {"name": "r²SCAN", "program": "our DFT code", "known_error": "In our tests on 74 crystals, 83 quadrupole couplings of various elements lay typically 10% from the measured ones, and within 25% four times in five, though small ones can be far off."}, "notes": ["The gradients are for atoms at rest. Vzz is the tensor's principal value of largest size. A coupling is the size of eQVzz/h, for the isotope's tabulated quadrupole moment Q (Stone, IAEA, INDC(NDS)-0833, 2021). A site's number counts its element's sites in the structure's order.", "The gradient at Ni1, Ni2, Ni3 and Ni4 is less sure than the known error says. In our repeats of gradients over 0.3 × 10²¹ V/m² that passed our other checks, our DFT code's and VASP's sizes differed by over a quarter at 17 of 48 sites of Ni and 12 of 44 of Ir, against 4% of all others."], "caution": "Some of these results are doubtful; see the notes after them.", "values": {"sites": {"Ni1": {"Vzz_1e21_V_per_m2": 1.04, "asymmetry": 0.36, "isotope": "61Ni", "quadrupole_coupling_size_MHz": 4.06, "highest_NQR_line_MHz": 2.07}, "Ni2": {"Vzz_1e21_V_per_m2": -1.28, "asymmetry": 0.63, "isotope": "61Ni", "quadrupole_coupling_size_MHz": 5.01, "highest_NQR_line_MHz": 2.67}, "Ni3": {"Vzz_1e21_V_per_m2": -3.3, "asymmetry": 0.47, "isotope": "61Ni", "quadrupole_coupling_size_MHz": 12.9, "highest_NQR_line_MHz": 6.69}, "Ni4": {"Vzz_1e21_V_per_m2": 2.74, "asymmetry": 0.84, "isotope": "61Ni", "quadrupole_coupling_size_MHz": 10.7, "highest_NQR_line_MHz": 5.95}, "Ge": {"Vzz_1e21_V_per_m2": 6.12, "asymmetry": 0.72, "Vzz_axis": "towards a neighbouring Ni", "isotope": "73Ge", "quadrupole_coupling_size_MHz": 29.0, "highest_NQR_line_MHz": 4.62}, "Si": {"Vzz_1e21_V_per_m2": -2.0, "asymmetry": 0.35}}}, "structure": {"cell": {"a": 12.792, "b": 3.682, "c": 5.487, "beta": 108.06}, "sites": [["Ni", "4i", 0.0896, 0, 0.4508], ["Ni", "4i", 0.1695, 0, 0.9287], ["Ni", "4i", 0.3384, 0, 0.7739], ["Ni", "4i", 0.4693, 0, 0.239], ["Ge", "4i", 0.3004, 0, 0.3293], ["Si", "2a", 0, 0, 0]], "relaxed_in": "r²SCAN", "starting_structure": "a calculated one from the Alexandria database"}, "ground_state": {"method": "r²SCAN", "program": "our DFT code", "energy_above_hull_meV_per_atom": 76, "magnetic_order": "none"}, "notes_on_the_results": {"notes": ["By Löwdin's projections, Ge's p orbital along the axis of Vzz holds 1.01 electrons, and the two across it 1.10 each on average. These counts move charge from anions to cations, so they compare only between sites with like neighbours, and to about 0.03 electron. In our tests an imbalance of under 0.2 electron followed the gradient poorly.", "At Ni1, Ni2, Ni3, Ni4 and Si, a coarser mesh of k-points may change the gradient by up to a quarter, or by 0.04 × 10²¹ V/m² where it is small.", "Where the asymmetry is near 1, Vzz's sign and axis say little.", "The remaining notes are on the crystal's structure and ground state.", "Another structure of this formula, one from Alexandria in space group Immm, lies 29 meV per atom below the crystal."]}, "run_times": {"this_property": ["Our DFT code, r²SCAN single point with electric field gradients, 2 runs (11 atoms): 37 s (800 k-points) and 56 s (1,600 k-points) on 16 vCPUs (Intel Xeon).", "Our DFT code, r²SCAN single point (11 atoms, 800 k-points): 46 s on 16 vCPUs (Intel Xeon).", "Together these used 37 vCPU-minutes."]}}